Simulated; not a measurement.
{"formula": "Sc3C4", "space_group": "P4/mnc", "property": "surface energy and work function", "of": {"face": "(1 0 1)", "terminations": ["ScC, with ScC at 0.19 Å and C at 0.47 Å beneath it as cut", "C, with C at 0.57 Å beneath it as cut"]}, "method": {"name": "r²SCAN on a slab", "program": "dft", "known_error": "In our r²SCAN tests, work functions were 0.2 eV too low on average and up to 0.7 (37 faces of 16 crystals), and five elements' mean surface energies within 21% of measurement; compounds' are untested."}, "notes": ["The surface stress is rough: in our test on one face of a metal, it went from 0.8 to 1.9 N/m with the mesh and the thickness.", "The cut breaks 33.3 Sc–C (2.18 to 2.67 Å) and 30.1 Sc–Sc (3.25 to 3.69 Å) bonds per nm², for the two new faces together.", "The slab's two sides differ, so its energy and stress are their means, and any pair of numbers is in the order of the terminations.", "The slab is bare and stoichiometric. A learned potential (PET-OMat) chose its cut and starting positions, from which r²SCAN relaxed it, with its middle held. A reconstruction may have been missed, and no other thickness was tried."], "values": {"mean_surface_energy_J_per_m2": 1.61, "work_function_eV": [3.15, 4.0], "mean_tensile_surface_stress_averaged_over_directions_N_per_m": 0.2, "outer_atoms_move_out_from_slab_middle_A": [{"Sc": -0.08, "C": -0.43}, {"C": 0.25}]}, "structure": {"cell": {"a": 7.502, "c": 15.034}, "sites": [["Sc", "2a", 0, 0, 0], ["Sc", "4e", 0, 0, 0.3123], ["Sc", "8h", 0.1985, 0.4032, 0], ["Sc", "16i", 0.1, 0.7127, 0.1434], ["C", "4e", 0, 0, 0.1569], ["C", "4e", 0, 0, 0.4574], ["C", "8g", 0.3502, 0.8502, 0.25], ["C", "8h", 0.1063, 0.6966, 0], ["C", "16i", 0.0975, 0.3071, 0.3322]], "relaxed_in": "r²SCAN", "starting_structure": "a calculated one from the Materials Project", "slab": {"atoms": 140, "thickness_A": 13.4, "surface_cell": {"a": 7.5, "b": 16.8, "gamma": 90.0}}}, "ground_state": {"method": "r²SCAN", "program": "dft", "energy_above_hull_meV_per_atom": 0, "magnetic_order": "none"}, "notes_on_the_results": {"notes": ["Another cut of this face gives 1.67 J/m², as the mean of its two sides."]}, "run_times": {"this_property": ["The learned potential PET-OMat, first guess at the structure, which DFT may not use (70 atoms): 10 s on 4 vCPUs (AMD EPYC).", "The learned potential PET-OMat, screening and relaxations of candidate slabs, 5 runs: from 11 s (at most 112 atoms) to 14 min (at most 200 atoms, 4 faces) on 16 vCPUs, summing to 24 min.", "r²SCAN relaxation in a fixed cell, 5 runs (cell with vacuum): from 81 s (70 atoms, 25 k-points, 11 steps) to 10 min (140 atoms, 15 k-points, 12 steps) on 16 vCPUs (AMD EPYC), summing to 29 min.", "r²SCAN single point, 8 runs: from 70 s (70 atoms, 64 k-points, cell with vacuum) to 6.2 min (140 atoms, 32 k-points, cell with vacuum) on 16 vCPUs (AMD EPYC), summing to 31 min.", "Together these used 22 vCPU-hours.", "These runs were for 5 cuts of its faces together."]}}